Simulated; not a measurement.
{"formula": "ZnSb", "space_group": "Pbca", "property": "the elastic constants, and the bulk, shear and Young's moduli", "method": {"name": "small strains, starting from the crystal as relaxed in SCAN", "program": "VASP 6.6.1", "run_in": "SCAN", "as_run": ["VASP strained the relaxed crystal, in SCAN."], "in_general": "The cell is strained slightly along each independent direction, its atoms are relaxed, and the elastic constants are read from the stresses, in the ground state's own method and magnetic order. The moduli are Hill's means for a dense polycrystal at 0 K. They say how a perfect crystal gives at first, and nothing of when it yields or breaks. Our DFT code, VASP or ABINIT gives the forces and stresses, and our own scripts fit the constants to them. Outside our DFT code they also relax the atoms, and they correct VASP's stress for its cutoff."}, "notes": ["VASP strained the relaxed crystal, in SCAN."], "values": {"bulk_modulus_in_GPa": 56, "shear_modulus_in_GPa": 33, "Young's_modulus_in_GPa": 84}, "structure": {"cell": {"a": 6.158, "b": 7.679, "c": 8.09}, "sites": [["Zn", "8c", 0.0372, 0.1029, 0.1263], ["Sb", "8c", 0.1424, 0.584, 0.8903]], "relaxed_in": "SCAN", "starting_structure": "a measured one from the Crystallography Open Database"}, "notes_on_the_results": {"notes": ["Elastic constants in GPa (atoms relaxed under strains of about 1%, x along a and y in the plane of a and b): C₁₁ = 98.3, C₁₂ = 34.0, C₁₃ = 34.6, C₂₂ = 109, C₂₃ = 29.6, C₃₃ = 101, C₄₄ = 21.7, C₅₅ = 43.1, C₆₆ = 36.9.", "A polycrystal, by Hill's mean: bulk modulus 56.1 GPa, shear modulus 33.4 GPa, Young's modulus 83.7 GPa, Poisson's ratio 0.25."]}, "run_times": {"this_calculation": ["The learned potential PET-OMat, finite-difference Hessian to precondition DFT's relaxation, 7 runs (16 atoms): 11 to 12 s each on 4 vCPUs (AMD EPYC), summing to 83 s.", "VASP, SCAN relaxation in a fixed cell for the elastic constants, 7 runs (16 atoms, 560 k-points): from 42 min (3 steps) to 8.1 h (13 steps) on 32 vCPUs, summing to 25 h.", "VASP, SCAN single point for the elastic constants (16 atoms, 560 k-points): 31 min on 16 vCPUs (Intel Xeon).", "Together these used 814 vCPU-hours."]}}